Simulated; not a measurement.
{"formula": "Ba2YCu3O6", "space_group": "P4/mmm", "property": "band gap", "method": {"name": "HSE06, without phonons or spin–orbit coupling", "program": "dft", "known_error": "In our tests on nine magnetic oxides of copper, HSE06's gap was always wider than the measured one, by 1.4 eV on average."}, "notes": ["Whether the gap is direct is judged in the zone of the magnetic cell, which is twice as large as the crystal's primitive cell and folds its bands.", "The remaining notes are on the crystal's structure and ground state.", "r²SCAN can choose the wrong magnetic order, or give one to a crystal that really has none."], "values": {"band_gap_eV": 2.34, "gap_type": "indirect", "least_direct_gap_eV": 2.96, "sizes_of_the_largest_moments_within_atomic_spheres_μB": {"Cu": 0.67}}, "measured": ["Measured: optical gap 1.7 eV (tetragonal, charge-transfer gap of semiconducting phase).", "Measured: optical gap 1.5 eV (single crystal, 300 K, approximate absorption edge, reflectance-derived optical conductivity).", "Measured: ordered moment 0.64 μB (tetragonal, for Cu, Cu(2) plane site, neutron diffraction).", "Measured: ordered moment 0.64 μB (single crystal, for Cu, neutron diffraction).", "Measured: ordered moment 0.66 μB (powder, for Cu, neutron diffraction)."], "structure": {"cell": {"a": 3.841, "c": 11.934}, "sites": [["Ba", "2g", 0, 0, 0.3057], ["Y", "1a", 0, 0, 0], ["Cu", "1d", 0.5, 0.5, 0.5], ["Cu", "2h", 0.5, 0.5, 0.1346], ["O", "2h", 0.5, 0.5, 0.3495], ["O", "4i", 0, 0.5, 0.1203]], "relaxed_in": "r²SCAN", "starting_structure": "a calculated one from the Materials Project"}, "ground_state": {"method": "r²SCAN", "program": "dft", "energy_above_hull_meV_per_atom": 0, "band_gap_eV": 0.11, "magnetic_order": "antiferromagnetic"}, "run_times": {"this_property": ["HSE06 single point (24 atoms, 18 k-points, spin-polarised): 2.2 min on 16 vCPUs (AMD EPYC).", "HSE06 single point with band energies (24 atoms, 18 k-points, bands at 3 k-points, spin-polarised): 6.1 min on 16 vCPUs (Intel Xeon).", "Together these used 2.2 vCPU-hours."]}}